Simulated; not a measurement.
{"formula": "BaC8", "space_group": "Fddd", "property": "electric field gradients and quadrupole couplings", "method": {"name": "r²SCAN", "program": "dft", "known_error": "In our tests on 74 crystals, 83 quadrupole couplings of various elements lay typically 10% from the measured ones, and within 25% four times in five, though small ones can be far off."}, "notes": ["The gradients are for atoms at rest. Vzz is the tensor's principal value of largest size. A coupling is the size of eQVzz/h, for the isotope's tabulated quadrupole moment Q (Stone, IAEA, INDC(NDS)-0833, 2021). A site's number counts its element's sites in the structure's order."], "caution": "Some of these results are doubtful; see the notes after them.", "values": {"sites": {"Ba": {"Vzz_1e21_V_per_m2": -22.6, "asymmetry": 0.05, "Vzz_axis": "along c", "isotope": "137Ba", "quadrupole_coupling_size_MHz": 129, "highest_NQR_line_MHz": 64.6}, "C1": {"Vzz_1e21_V_per_m2": 0.77, "asymmetry": 0.13}, "C2": {"Vzz_1e21_V_per_m2": 1.33, "asymmetry": 0.05}}}, "structure": {"origin_choice": 2, "cell": {"a": 4.969, "b": 8.61, "c": 20.711}, "sites": [["Ba", "8a", 0.125, 0.125, 0.125], ["C", "32h", 0.1247, 0.2918, 0], ["C", "32h", 0.1246, 0.2916, 0.7475]], "relaxed_in": "r²SCAN", "starting_structure": "a calculated one from the Open Quantum Materials Database"}, "ground_state": {"method": "r²SCAN", "program": "dft", "energy_above_hull_meV_per_atom": 0, "magnetic_order": "none"}, "notes_on_the_results": {"notes": ["At C1 and C2, a coarser mesh of k-points may change the gradient by up to a quarter, or by 0.04 × 10²¹ V/m² where it is small."]}, "run_times": {"this_property": ["r²SCAN single point with electric field gradients, 2 runs (18 atoms): 8 s (400 k-points) and 12 s (960 k-points) on 16 vCPUs (AMD EPYC)."]}}